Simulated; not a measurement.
{"title": "Selective deposition: Ru(EtCp)₂ [bis(ethylcyclopentadienyl)ruthenium] on a layer of the inhibitor PhPO₃H₂ [phenylphosphonic acid] on methylated amorphous SiO₂ (a model of SiOCH), with 2.8 Si–CH₃ and 1.4 OH per nm²", "layer": {"each_molecule_binds_by": "PhPO₃H₂ + OH* → PC₆H₆O₃* + H₂O", "molecules_in_the_full_cell": 1, "molecules_per_nm2": 0.7, "note": "The layer is taken as given here, whether or not it would form and last at a process's temperature."}, "notation": "A star marks what is bound to the surface, and an inhibitor's group is written as its formula in square brackets.", "series": [{"series": "Selective deposition: Ru(EtCp)₂ [bis(ethylcyclopentadienyl)ruthenium] on a layer of PhPO₃H₂ [phenylphosphonic acid] on each surface", "what_changes": "the surface"}, {"series": "Selective deposition: each precursor on a layer of PhPO₃H₂ [phenylphosphonic acid] on methylated amorphous SiO₂ (a model of SiOCH), with 2.8 Si–CH₃ and 1.4 OH per nm²", "what_changes": "the precursor"}, {"series": "Selective deposition: Ru(EtCp)₂ [bis(ethylcyclopentadienyl)ruthenium] on a layer of each inhibitor on methylated amorphous SiO₂ (a model of SiOCH), with 2.8 Si–CH₃ and 1.4 OH per nm²", "what_changes": "the inhibitor"}], "method": {"slab": "The slab was cut from a glass that the learned potential PET-MAD-S 1.6 quenched from the melt, and that r²SCAN+rVV10 relaxed to zero stress. Its lower part is held, and the cut bonds there are capped with H or OH. That potential chose which silanols to condense, and CH₃ then took the place of four of the six OH that were left. One OH lies in the open, and the other is sheltered, on a Si that also bears a CH₃. r²SCAN+rVV10 relaxed that, and found none of a learned potential's annealed forms lower. Learned potentials proposed the layer's packing. For this record DFT relaxed all but the 34 held atoms of the slab's 123 (Si₂₉PC₁₀H₂₅O₅₈), in a periodic cell of 12.05 by 12.04 Å at 91° (1.45 nm²) that is 30 Å high.", "dft": "Plane-wave PAW DFT, with a cutoff of 540 eV (around which the plane waves fade out), the Γ point alone, Gaussian smearing of 0.01 eV and a dipole correction. Each gas is one molecule in a box, at the same cutoff. Structures were converged on r²SCAN+rVV10's own forces, to 0.05 eV/Å, or at worst 0.1, unless a doubt says otherwise, by our optimiser, in which a learned potential only chooses the next point. Each energy is then a single point with a search for lower electronic states, magnetic ones included. The values in HSE06-D3(BJ), optB88-vdW, rev-vdW-DF2 and ωB97M-V are such single points on r²SCAN+rVV10's structures, and not those methods' own minima or saddles.", "search": "The structures were proposed by the potential PET-MAD (PET-MAD-S 1.6, learned from r²SCAN without spin), with D3(BJ) added. For binding, the whole precursor was dropped on the layer from up to 32 starts, and the lowest were briefly annealed with the layer. A reaction's own start counts as bound too, unless the potential's way in to it has a hump that would hinder it. A lower start behind such a hump is noted, or listed as a reaction if it binds by over 1.8 eV. Each search's energies count from the lowest, in DFT, of a few forms of the layer alone, among them any lower one that it had itself made. These reactions were searched, unless a note says otherwise: the sort that is fastest on the clean face and up to two others, at the roomiest places that the layer leaves, and the likeliest of a few sorts of attack on the inhibitor. For each, the precursor was lowered into the layer from up to 32 starts, held with its bonds half made, and annealed. The lowest structures were climbed to saddles, or scanned along those bonds. Where the top was low, the precursor was also drawn back out by stages, to look for a higher point on its way in. DFT then converged the best path's top and its products, but didn't follow the path between them. A saddle has a negative curvature in DFT along the reacting bonds, and may have soft unstable motions besides. Where none was reached, the top is a structure that springs held, without the springs' energy, which can lie above or below the true saddle. Where the way in has a top too, the values are for the one whose free energy at 500 K is estimated to be higher, and each rate takes whichever is higher by its own method and temperature. A second learned potential also annealed some of the best structures, and its structure is used where DFT found that clearly lower. A lower pose or path, or another reaction altogether, may exist.", "states": "All of these are r²SCAN+rVV10's, unless a key names another method. An atom's number is its place in the cell, and a bonded neighbour is any atom within about 1.3 times the sum of the covalent radii, which at a saddle can be a mere contact. Energies count from the surface before the step, with any arriving gas far away. A slab's gap and edges are those of the whole thin slab at its k-points, surface states and underside included, so they aren't the material's own. The dipole is the whole cell's, and is positive where its positive end is on top. The room above a site is the mean distance to the inhibitors' nearest heavy atom from points 1.5, 3 and 4.5 Å above it, each counted up to 6 Å. Positions are those of the precursor and the atoms that hold it, with the vacuum along +z.", "rates": "Rates are by transition-state theory, from each named method's energies on r²SCAN+rVV10's structures, with a value for each temperature. The spread is the range of the methods' logarithms. rev-vdW-DF2 and optB88-vdW are close kin, so their agreement shows little. Gases are ideal, with their translation, rigid rotation, symmetry number and spin. Estimated vibrations come from a rule of ours, which turns a gas's rigid motions into soft vibrations and is fitted to calculated ones, so their prefactors are only typical ones. On 919 calculated states, most of them outside that fit, it misses the free energy's thermal part by 12% on average (about 13-fold in a rate at 280 °C), and by far more with bulky ligands, so it's shifted to match a like calculated state where there is one. For a bulky precursor that is bonded or reacting on an insulator's layer, that shift instead comes from fits of ours to how tightly its structure is held, made on about 4,000 calculated states. With each face left out in turn, they miss those states' thermal part by 5% on average (about threefold in a rate at 250 °C). They're less sure in the most crowded states, and at a top that is no saddle. Every site is taken to cover 0.2 nm², to match the calculated one, to ignore its neighbours and to trap each molecule that strikes it while it's empty. Desorption follows from that by detailed balance. “At once” marks a constant over kT/h, about 10¹³ s⁻¹, where this theory fails and no spread is given. A reaction's rate is how fast an unreacted site is converted for good, if that were its only reaction. A product can fall back until its by-product leaves, or until a further step uses it up, which is assumed to take a second. Only the time that a site spends unreacted is counted, so a rate can exceed that step's. The rate includes the wait for a molecule, so it can't exceed the collisions, and methods that all reach that limit may still differ on the barrier. Tunnelling, other conformers and a weakly bound molecule's free gliding are left out, so the spread isn't the whole error. These are single steps on an ideal face, and not rates of growth."}, "known_errors": ["A second check judged r²SCAN+rVV10's mean errors by pass marks that we fixed beforehand. Its measurements are mostly of small molecules, and its desorptions mostly of weakly bound ones, near 200 K. The 55 free-energy barriers to desorption from metals were 22% off, mostly too high, which passes, but is no better than guessing one value for all (rev-vdW-DF2 was 30% off, mostly too low, and misses). Without Au and Ag r²SCAN+rVV10's error is 32%, which would miss. The 31 on bare oxides and graphite were 18% off, which passes (rev-vdW-DF2 was 29% off, and misses). The 20 prefactors of desorption were 1.5 decades off, mostly too high, which only just passes, but is no better than guessing one value for all. The 16 free-energy barriers to a first reaction on metals were 26% off, mostly too low, which misses (rev-vdW-DF2 was 26% off, mostly too low, and misses). The 14 free-energy barriers to a layer's decomposition on metals were 51% off, mostly too high, which misses, and is no better than guessing one value for all (rev-vdW-DF2 was 50% off, and misses). The worst was four times too high, in a perfect layer that left its fragments no free site, and 3 more layers gave no value. The 10 chances that a precursor reacts at a collision were 4.2 decades off, too high in 8, which misses, and is no better than guessing one value for all (rev-vdW-DF2 was 4.0 decades off, too high in 8, and misses). About half of those references are our estimates from the dose that saturates a face, whereas the calculation is for its best site. The 12 chances that H₂ or CH₄ reacts at a collision with a metal were 1.6 decades off, too high in 12, which passes (rev-vdW-DF2 was 1.0 decades off, too high in 10, and passes). The 43 full layers' densities were 27% off, which misses. On metals the outcome was right for 42 of 43 molecules that react on heating, and 18 of 27 that leave whole, which misses. Another 5 of its slowest cases hadn't ended. No rate was checked for a precursor of Mo, Ru or Hf, on a native oxide, or for any precursor on a layer.", "The layer is one packing in a small periodic cell, on an ideal slab, and a missing molecule repeats in every cell. A real layer has a range of gaps, and boundaries and dirt, and can spread aside to make room. A co-reactant can also change it, as by hydrolysing a silane's remaining ligands. So these numbers don't say whether a real film grows. No barrier in a layer has been checked against a measurement.", "Forty cases on layers were searched again, from another seed and with twice the effort. In r²SCAN+rVV10, 76 bound states moved by 0.06 eV on average (5% of the binding), and three were lower by 0.2 to 0.9 eV. 126 reactions' tops moved by 0.15 eV (13% of their mean distance from the gas's level): 12 were lower by 0.2 to 1.3 eV, and 14 higher by 0.2 to 1.0. Both searches share their potentials and their rules for sites, and can miss the same path.", "Outside the rates, energies are electronic ones, extrapolated to no smearing, with no zero-point, thermal or entropy terms and no spin–orbit coupling. They hold for this slab and coverage, and the slab's size wasn't varied for this case.", "These are calculated steps on ideal slabs, and no forecast of whether or where a film grows, even where the methods agree. A rule that we built on such steps called 22 of 50 published cases of selective deposition rightly (44%), where always saying “no selectivity” gets 25.", "The SiOCH slab may not be in its lowest form. "], "doubts": ["This is one patch of 1.5 nm² of one glass, whose sites differ from each other and from other patches'. It has strained small rings, and hollows about 5 Å deep. Its methyls are all on top, where a real low-k film also has them inside, and often pores."], "run_times": ["annealing of the layer with the learned potential PET-MAD and D3(BJ) (123 atoms): 237 s on 16 vCPUs (Intel Xeon).", "search for the precursor's poses on the layer with the learned potential PET-MAD and D3(BJ) (156 atoms): 778 s on 16 vCPUs (Intel Xeon).", "search for the precursor's reaction in the layer with the learned potential PET-MAD and D3(BJ), 2 runs (156 atoms): 4,387 to 4,520 s each on 16 vCPUs (AMD EPYC).", "r²SCAN+rVV10 relaxation of a molecule in the DFT code, with the learned potential PET-MAD choosing the steps, 2 runs (33 atoms): 48 to 336 s each on 16 vCPUs (AMD EPYC).", "r²SCAN+rVV10 single point of a molecule in the DFT code, with a search for lower electronic states (33 atoms): 36 s on 16 vCPUs (AMD EPYC).", "r²SCAN+rVV10 relaxation, with the learned potential PET-MAD choosing the steps, 8 runs (123 to 156 atoms): 21 to 187 s each on 16 vCPUs (AMD EPYC, Intel Xeon).", "anneals by molecular dynamics, and relaxations with a learned potential, and not DFT, 3 runs (156 atoms): 132 to 151 s each on one shared H100.", "r²SCAN+rVV10 single point, with a search for lower electronic states, 8 runs (123 to 156 atoms): 85 to 253 s each on 16 vCPUs (AMD EPYC, Intel Xeon).", "r²SCAN+rVV10 search for a saddle in the DFT code, with the learned potential PET-MAD choosing the steps, 3 runs (156 atoms): 189 to 238 s each on 16 vCPUs (Intel Xeon).", "r²SCAN+rVV10 relaxation of a molecule in the DFT code, with the learned potential PET-MAD choosing the steps (17 atoms): 26 s on 8 vCPUs (AMD EPYC).", "r²SCAN+rVV10 single point of a molecule in the DFT code, with a search for lower electronic states (17 atoms): 52 s on 8 vCPUs (AMD EPYC).", "rev-vdW-DF2 single point, with a search for lower electronic states (123 atoms): 59 s on 16 vCPUs (Intel Xeon).", "optB88-vdW single point, with a search for lower electronic states (123 atoms): 42 s on 16 vCPUs (AMD EPYC).", "HSE06-D3(BJ) single point, with a search for lower electronic states (123 atoms): 318 s on 16 vCPUs (Intel Xeon).", "ωB97M-V single point, with a search for lower electronic states (123 atoms): 822 s on 16 vCPUs (Intel Xeon).", "rev-vdW-DF2 single point of a molecule in the DFT code, with a search for lower electronic states (33 atoms): 32 s on 16 vCPUs (AMD EPYC).", "optB88-vdW single point of a molecule in the DFT code, with a search for lower electronic states (33 atoms): 22 s on 16 vCPUs (AMD EPYC).", "HSE06-D3(BJ) single point of a molecule in the DFT code, with a search for lower electronic states (33 atoms): 10 s on one H200.", "ωB97M-V single point of a molecule in the DFT code, with a search for lower electronic states (33 atoms): 20 s on one H200.", "rev-vdW-DF2 single point of a molecule in the DFT code, with a search for lower electronic states (17 atoms): 24 s on 8 vCPUs (AMD EPYC).", "optB88-vdW single point of a molecule in the DFT code, with a search for lower electronic states (17 atoms): 18 s on 8 vCPUs (AMD EPYC).", "HSE06-D3(BJ) single point of a molecule in the DFT code, with a search for lower electronic states (17 atoms): 34 s on 8 vCPUs (AMD EPYC).", "ωB97M-V single point of a molecule in the DFT code, with a search for lower electronic states (17 atoms): 67 s on 8 vCPUs (AMD EPYC).", "rev-vdW-DF2 single points on 7 structures in the DFT code, with a search for lower electronic states (156 atoms): 518 s on 16 vCPUs (Intel Xeon).", "optB88-vdW single points on 7 structures in the DFT code, with a search for lower electronic states (156 atoms): 507 s on 16 vCPUs (Intel Xeon).", "HSE06-D3(BJ) single points on 7 structures in the DFT code, with a search for lower electronic states (156 atoms): 2,746 s on 16 vCPUs (AMD EPYC).", "a run of the DFT code that needed more memory (156 atoms): 4,802 s on 16 vCPUs (AMD EPYC).", "ωB97M-V single points on 7 structures in the DFT code, with a search for lower electronic states (156 atoms): 4,438 s on 32 vCPUs (AMD EPYC)."]}